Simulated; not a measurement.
{"formula": "Sr2AuO3", "space_group": "Immm", "property": "orbital make-up of the electronic states", "method": {"name": "r²SCAN, with Löwdin's projections of the states", "program": "our DFT code", "known_error": "In our tests on 61 crystals, our DFT code and VASP agreed within 0.05 eV on a centre and 1 point on a share nine times in ten, but another choice of orbitals often changes a share by 10 to 60% of itself, and typically moves a centre by 0.1 eV, or by 0.3 for an early metal's d and 0.7 for a metal's p."}, "notes": ["Our DFT code projects the states on free atoms' orbitals, made orthogonal by Löwdin's method, and our own script averages over energy, so counts and shares are approximate.", "A shell's centre is the mean energy of the middle 80% of its filled states, over all its element's atoms, and its marks are the means around their 10% and 90% points. Its count includes its share of the bonds, so a formally empty shell has one too.", "What a shell has below the lowest energy that is counted, as in the 2s bands of N, O and F, is left out, so its count can be short.", "Energies are from the Fermi level, and states are counted down to −12 eV. A shell may have gaps between its marks, so its centre is a mean and needn't be a level. Weight in a distant band can pull a mark far out, and the centre too.", "Densities of states are of both spins, and are converged to about 5%, except beside narrow peaks and in dips. Those at the Fermi level are averaged over about 0.1 eV, so beside a steep edge they take in its tail.", "The rest of the states lies in shells that aren't named, such as most elements' outer s, or in no orbital, as between the atoms. Most metals' empty p shells aren't projected on, so their neighbours' counts and shares take in part of that weight.", "The empty d shell of Sr is projected on for the shares, and not for the counts.", "The d shell of Sr is wide enough to take in part of the neighbours' states, so its weight at the Fermi level can be too high.", "These states are calculated without spin–orbit coupling, which would split Au 5d."], "values": {"filled_shells": {"Au 5d": {"electrons_per_atom": 9.2, "centre_eV": -5.22, "lower_mark_eV": -6.9, "upper_mark_eV": -2.4}, "O 2p": {"electrons_per_atom": 5.2, "centre_eV": -4.11, "lower_mark_eV": -6.7, "upper_mark_eV": -2.5}}, "states_at_the_fermi_level_per_eV_per_atom": 0.071, "mean_states_per_eV_per_atom_in_ranges_from_the_fermi_level": {"−1.5 to 0 eV": 0.063, "−0.3 to 0 eV": 0.068, "0 to 0.3 eV": 0.078, "0 to 1.5 eV": 0.14}, "shares_at_the_fermi_level_percent": {"O 2p": 47, "Au 5d": 41, "Sr 4d": 3, "the rest": 9}, "states_at_the_fermi_level_per_eV_per_atom_of_its_element": {"Sr 4d": 0.006, "Au 5d": 0.18, "O 2p": 0.067}}, "structure": {"cell": {"a": 3.494, "b": 4.316, "c": 12.733}, "sites": [["Sr", "4i", 0, 0, 0.3532], ["Au", "2a", 0, 0, 0], ["O", "2d", 0.5, 0, 0.5], ["O", "4i", 0, 0, 0.163]], "relaxed_in": "r²SCAN", "starting_structure": "a calculated one from the Alexandria database"}, "ground_state": {"method": "r²SCAN", "program": "our DFT code", "energy_above_hull_meV_per_atom": 81, "magnetic_order": "none"}, "notes_on_the_results": {"notes": ["Within 1.5 eV of the Fermi level the density of states, per eV and atom and averaged over about 0.1 eV, is highest (0.33) at +1.00 eV. It stays above half of that from +0.73 to +1.18 eV. Within 1.5 eV of the Fermi level it is lowest (0.061) at −0.65 eV."]}, "run_times": {"this_property": ["Our DFT code, r²SCAN single point with density of states, 2 runs (6 atoms, 11×11×11 k-mesh, 19×19×19 k-mesh for the density of states): 20 to 24 s each on 16 vCPUs (AMD EPYC).", "Of these, the runs added for the analysis of the shells (methods run: r²SCAN) used 6.4 vCPU-minutes.", "Of these, the runs added for the analysis of the Fermi level (methods run: r²SCAN) used 5.3 vCPU-minutes.", "A calculation may also rest on runs that weren't added for it."]}}